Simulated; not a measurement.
{"formula": "C12H22Er2O23", "space_group": "P1", "property": "band gap", "method": {"name": "HSE06, without phonons or spin–orbit coupling", "program": "our DFT code"}, "notes": ["Real 4f levels can lie within the gap, and absorb light below it.", "Coordinates of k are in the reciprocal axes of the conventional cell.", "The remaining notes are on the crystal's structure and ground state.", "Er is calculated as trivalent, with its 4f electrons held in the core, so their moment and levels are left out. Its PAW file is pslibrary's, regenerated with an added f projector that was set by agreement with VASP."], "values": {"band_gap_eV": 6.41, "gap_type": "direct", "valence_top_at": "zone-boundary point k = (0.5, 0, 0)", "conduction_bottom_at": "zone-boundary point k = (0.5, 0, 0)", "least_direct_gap_eV": 6.41}, "structure": {"cell": {"a": 5.925, "b": 7.285, "c": 12.824, "alpha": 102.27, "beta": 101, "gamma": 91.17}, "sites": [["Er", "1a", 0.0026, 0.005, -0.0035], ["Er", "1a", 0.0387, 0.6332, 0.3601], ["H", "1a", -0.0712, 0.4041, 0.7618], ["H", "1a", 0.218, 0.663, 0.8968], ["H", "1a", 0.1688, 0.0529, 0.4369], ["H", "1a", 0.1973, 0.0479, 0.7483], ["H", "1a", 0.2951, 0.1766, 0.6148], ["H", "1a", 0.2193, 0.822, 0.1622], ["H", "1a", 0.2882, 0.351, 0.5554], ["H", "1a", 0.4141, 0.8339, 0.9518], ["H", "1a", 0.3737, 0.7743, 0.7452], ["H", "1a", 0.5014, 0.1045, 0.4125], ["H", "1a", 0.5263, 0.1453, 0.2395], ["H", "1a", 0.5248, 0.5843, 0.1156], ["H", "1a", 0.5731, 0.4307, 0.94], ["H", "1a", 0.6182, 0.5122, 0.3996], ["H", "1a", 0.7371, 0.213, 0.6157], ["H", "1a", 0.659, 0.7008, 0.6304], ["H", "1a", 0.8321, 0.3252, 0.191], ["H", "1a", 0.8045, 0.9275, 0.5665], ["H", "1a", 0.9657, 0.288, 0.5942], ["H", "1a", 0.7719, 0.4328, 0.4943], ["H", "1a", 0.8771, 0.5846, 0.8387], ["H", "1a", 0.922, 0.3682, 0.9284], ["C", "1a", 0.1749, 0.2043, 0.2474], ["C", "1a", 0.2223, 0.7554, 0.5787], ["C", "1a", 0.3676, 0.0684, 0.2421], ["C", "1a", 0.3855, 0.8547, 0.683], ["C", "1a", 0.4014, 0.9945, 0.3474], ["C", "1a", 0.5152, 0.1911, 0.0052], ["C", "1a", 0.5335, 0.8162, 0.3432], ["C", "1a", 0.6323, 0.8485, 0.6641], ["C", "1a", 0.66, 0.3662, 0.0053], ["C", "1a", 0.6855, 0.5134, 0.1135], ["C", "1a", 0.7959, 0.9046, 0.774], ["C", "1a", 0.8779, 0.6547, 0.1135], ["O", "1a", -0.0012, 0.1629, 0.1709], ["O", "1a", 0.056, 0.6686, 0.188], ["O", "1a", 0.0527, 0.837, 0.5377], ["O", "1a", 0.1851, 0.9558, 0.3728], ["O", "1a", 0.1954, 0.3432, 0.3249], ["O", "1a", 0.2163, 0.2288, 0.554], ["O", "1a", 0.2521, 0.7985, 0.9178], ["O", "1a", 0.2652, 0.5934, 0.5318], ["O", "1a", 0.3071, 0.2086, 0.0091], ["O", "1a", 0.3082, 0.9261, 0.1452], ["O", "1a", 0.3401, 0.0449, 0.72], ["O", "1a", 0.4269, 0.6724, 0.3541], ["O", "1a", 0.6165, 0.0408, 0.0009], ["O", "1a", 0.6598, 0.9615, 0.5901], ["O", "1a", 0.7399, 0.4381, 0.2076], ["O", "1a", 0.7385, 0.8243, 0.3319], ["O", "1a", 0.7742, 0.8034, 0.8409], ["O", "1a", 0.772, 0.4709, 0.4258], ["O", "1a", 0.8216, 0.3307, 0.6171], ["O", "1a", 0.8551, 0.7421, 0.0391], ["O", "1a", 0.8785, 0.3104, 0.9867], ["O", "1a", 0.9401, 0.0435, 0.799], ["O", "1a", 0.9713, 0.4752, 0.8377]], "relaxed_in": "r²SCAN+rVV10", "starting_structure": "a measured one from the Crystallography Open Database"}, "ground_state": {"method": "r²SCAN+rVV10", "program": "our DFT code", "energy_above_hull_meV_per_atom": 96, "band_gap_eV": 5.11, "magnetic_order_without_4f_moments": "none"}, "notes_on_the_results": {"notes": ["The valence bands are as high at a point near k = (0.22, −0.22, 0.22), to within 0.01 eV."], "on_the_method": {"known_error": "In our tests on 19 crystals other than halides to which it gave over 6 eV, HSE06 missed the measured gap, mostly an edge of absorption, by 0.65 eV on average, and was usually too narrow."}}, "run_times": {"this_property": ["Our DFT code, HSE06 single point with band energies (59 atoms, 12 k-points, bands at 7 k-points): 8.0 min on 16 vCPUs (AMD EPYC)."]}}